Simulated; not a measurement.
{"material": "amorphous Nb₀.₇Ti₀.₃O₂.₃₅ on InGaAs₂", "family": "amorphous insulators on silicon, germanium and other cubic channels", "design": {"channel": "InGaAs2", "host": "Nb", "guest": "Ti", "share": 0.3, "nitrogen": 0}, "what": "one periodic stack of amorphous Nb₀.₇Ti₀.₃O₂.₃₅ and InGaAs₂(001), with two interfaces", "formula": "Ga24In24Nb28Ti12As40O106", "method": "A stack is periodic, with two abrupt interfaces on InGaAs₂(001), and has no native oxide, interlayer, hydrogen or fixed charge. Both of the channel's faces end in Ga and In. The insulator has just enough extra anions to take the electrons of the faces' cut bonds. The channel is an unstrained, ordered cell of eight atoms, and not a random alloy. The insulator was melted and quenched between the faces by the learned potential PET-MAD, with every mass set to 25 u, under restraints that keep the channel whole, its back bonds free of anions, the anions apart and the film unpolarised. Then r²SCAN relaxed it for up to about eight steps at one k-point, with the channel's inner planes held, and lined up the two sides by the potentials at their atoms. The insulator's edges are medians over 6 cells of the glass alone, which PET-MAD quenched and r²SCAN relaxed. They are from PBE0 with 1/ε∞ of exact exchange, in one snapshot of PET-MAD's zero-point and 300 K vibrations. The channel's edges are HSE06's at r²SCAN's lattice, with the valence edge raised as spin–orbit coupling raises r²SCAN's. The code is our DFT code, but for the channel's lattice and spin–orbit shift and the glass's ε∞, which are VASP's.", "check_against_measurements": {"summary": "This method failed its check, against internal photoemission from one group on 12 channels and photoemission from seven groups on silicon. Between channels, a change in the insulator's conduction edge over the channel's valence edge was 0.68 eV off (root mean square), where 0.5 was allowed and predicting no change gives 0.70. A change of insulator was 0.69 eV off for electrons, against 0.64, and 0.87 for holes, against 0.92. Without silica, both were about twice as far off as predicting no change. Against internal photoemission, the conduction edges of insulators other than silica lay 0.5 eV too low on silicon, on average, and 0.5 eV too high on germanium. Barriers for holes were 0.7 eV too high on average, and Al₂O₃'s and HfO₂'s on silicon 0.9 to 2.3 eV too high. Nine of the alloy channels weren't compared, SiGe among them. The channel's gap, which the barrier for electrons subtracts, is unchecked, as are the density, the permittivity and the bonds.", "properties": {}}, "caveats": ["The potential feels no long-range field, and it sets where the ions near the interface end up, and so the interface's dipole. Melting eight pairs again in r²SCAN moved their mean barriers by up to 0.7 eV, and the standard errors leave that out.", "A stack has a gap if r²SCAN gives it over 0.3 eV at its one k-point. The others are averaged in, and the mean is unsound if they are the majority.", "By our own rule, a cell is partly crystallised if its cations' strongest Bragg peak is over half a perfect crystal's. Glassy ones have 0.15 to 0.4 of it, and some lie between.", "The hybrid's gaps of these glasses can miss those of real films by about 2 eV either way. Silica's is 9.9 eV against a measured 8.9 (Afanas'ev and Stesmans, 2000)."], "this_stack": {"electron_barrier_ev": 1.486, "hole_barrier_ev": 3.306, "r2scan_gap_at_one_k_point_ev": 1.112}, "mean_of_all_stacks": {"electron_barrier_ev": 1.396, "hole_barrier_ev": 3.396, "percent_with_a_gap": 100.0}, "partly_crystallised": false, "strongest_bragg_peak_of_the_cations": 0.236, "mean_atom_of_the_channel_faces": {"bonds_to_insulator_anions": 2.188, "bonds_to_insulator_cations": 0.188, "bonds_along_the_face": 0.0, "share_with_under_four_bonds": 0.062}, "largest_force_left_ev_angstrom": 0.163, "quench_ps": 13.8, "structure_from_learned_potential": {"lattice_angstrom": [[11.782, 0.0, 0.0], [0.0, 11.782, 0.0], [0.0, 0.0, 35.182]], "sites_fractional": [["Ga", 0.0142, 0.0209, 0.4158], ["In", 0.2291, 0.244, 0.4333], ["Ga", 0.9884, 0.4797, 0.4151], ["In", 0.2723, 0.7699, 0.4097], ["Ga", 0.4815, 0.9802, 0.4222], ["In", 0.7832, 0.2942, 0.4092], ["Ga", 0.5272, 0.5384, 0.4229], ["In", 0.7415, 0.7364, 0.4162], ["As", 0.1198, 0.362, 0.3779], ["As", 0.3787, 0.1317, 0.3857], ["As", 0.1127, 0.8799, 0.3753], ["As", 0.3919, 0.6205, 0.3758], ["As", 0.6036, 0.3799, 0.3797], ["As", 0.8822, 0.1251, 0.3754], ["As", 0.612, 0.8758, 0.3783], ["As", 0.8909, 0.6272, 0.3756], ["Ga", 0.0038, 0.2511, 0.3342], ["In", 0.256, 0.0092, 0.3366], ["Ga", 0.9998, 0.7497, 0.334], ["In", 0.2469, 0.4942, 0.3362], ["Ga", 0.4961, 0.2466, 0.338], ["In", 0.7452, 0.9968, 0.3352], ["Ga", 0.502, 0.7513, 0.3346], ["In", 0.7483, 0.5017, 0.3362], ["As", 0.1151, 0.125, 0.293], ["As", 0.385, 0.375, 0.293], ["As", 0.1151, 0.625, 0.293], ["As", 0.385, 0.875, 0.293], ["As", 0.6151, 0.125, 0.293], ["As", 0.885, 0.375, 0.293], ["As", 0.6151, 0.625, 0.293], ["As", 0.885, 0.875, 0.293], ["Ga", 0.0, 0.0, 0.2512], ["In", 0.25, 0.25, 0.2512], ["Ga", 0.0, 0.5, 0.2512], ["In", 0.25, 0.75, 0.2512], ["Ga", 0.5, 0.0, 0.2512], ["In", 0.75, 0.25, 0.2512], ["Ga", 0.5, 0.5, 0.2512], ["In", 0.75, 0.75, 0.2512], ["As", 0.1151, 0.375, 0.2093], ["As", 0.385, 0.125, 0.2093], ["As", 0.1151, 0.875, 0.2093], ["As", 0.385, 0.625, 0.2093], ["As", 0.6151, 0.375, 0.2093], ["As", 0.885, 0.125, 0.2093], ["As", 0.6151, 0.875, 0.2093], ["As", 0.885, 0.625, 0.2093], ["Ga", 0.0, 0.25, 0.1674], ["In", 0.25, 0.0, 0.1674], ["Ga", 0.0, 0.75, 0.1674], ["In", 0.25, 0.5, 0.1674], ["Ga", 0.5, 0.25, 0.1674], ["In", 0.75, 0.0, 0.1674], ["Ga", 0.5, 0.75, 0.1674], ["In", 0.75, 0.5, 0.1674], ["As", 0.1151, 0.125, 0.1256], ["As", 0.385, 0.375, 0.1256], ["As", 0.1151, 0.625, 0.1256], ["As", 0.385, 0.875, 0.1256], ["As", 0.6151, 0.125, 0.1256], ["As", 0.885, 0.375, 0.1256], ["As", 0.6151, 0.625, 0.1256], ["As", 0.885, 0.875, 0.1256], ["Ga", 0.9897, 0.013, 0.0839], ["In", 0.2416, 0.2568, 0.0826], ["Ga", 0.9984, 0.5037, 0.0834], ["In", 0.2414, 0.7595, 0.0832], ["Ga", 0.4951, 0.0097, 0.0832], ["In", 0.7473, 0.2502, 0.0821], ["Ga", 0.4988, 0.499, 0.0847], ["In", 0.743, 0.7573, 0.085], ["As", 0.108, 0.3825, 0.037], ["As", 0.385, 0.1434, 0.0409], ["As", 0.1156, 0.9035, 0.0434], ["As", 0.3763, 0.6198, 0.0442], ["As", 0.6217, 0.3907, 0.0415], ["As", 0.8687, 0.1206, 0.0374], ["As", 0.6158, 0.8879, 0.0423], ["As", 0.8781, 0.6304, 0.0452], ["Ga", 0.9536, 0.285, 0.0001], ["In", 0.2565, 0.0241, 0.9958], ["Ga", 0.9887, 0.7735, 0.011], ["In", 0.2704, 0.4826, 0.9957], ["Ga", 0.5012, 0.2795, 0.9985], ["In", 0.767, 0.9565, 0.9878], ["Ga", 0.5115, 0.7367, 0.0101], ["In", 0.7381, 0.5319, 0.9961], ["Ti", 0.7903, 0.4204, 0.9268], ["O", 0.4753, 0.86, 0.8977], ["O", 0.0419, 0.6141, 0.9015], ["O", 0.1003, 0.1244, 0.4419], ["O", 0.8506, 0.1127, 0.5797], ["Ti", 0.7775, 0.9791, 0.5765], ["O", 0.7126, 0.8935, 0.8331], ["O", 0.1385, 0.7211, 0.7648], ["Nb", 0.0176, 0.6151, 0.6182], ["O", 0.8566, 0.3896, 0.9773], ["Nb", 0.2847, 0.4708, 0.7525], ["O", 0.903, 0.7725, 0.7573], ["Nb", 0.9996, 0.948, 0.8567], ["O", 0.5475, 0.1703, 0.9635], ["O", 0.3968, 0.5002, 0.555], ["O", 0.4524, 0.3461, 0.8957], ["O", 0.4422, 0.1482, 0.7537], ["O", 0.1889, 0.64, 0.8383], ["O", 0.6552, 0.6042, 0.4356], ["O", 0.8848, 0.3929, 0.4391], ["Nb", 0.1293, 0.8841, 0.5734], ["O", 0.4525, 0.8666, 0.5167], ["Nb", 0.1099, 0.5383, 0.6954], ["Nb", 0.521, 0.0459, 0.9325], ["O", 0.046, 0.7637, 0.5907], ["O", 0.8307, 0.8816, 0.5411], ["O", 0.879, 0.8214, 0.974], ["O", 0.2318, 0.9725, 0.4852], ["O", 0.0013, 0.165, 0.5222], ["O", 0.0697, 0.2409, 0.6082], ["O", 0.6354, 0.6824, 0.9795], ["O", 0.0084, 0.2152, 0.9568], ["O", 0.0498, 0.6898, 0.9702], ["O", 0.6415, 0.0062, 0.5538], ["O", 0.2367, 0.8876, 0.6157], ["Ti", 0.3057, 0.8497, 0.4934], ["O", 0.4266, 0.4014, 0.9743], ["O", 0.8658, 0.0555, 0.8631], ["Nb", 0.9435, 0.7088, 0.9325], ["O", 0.2248, 0.3434, 0.5625], ["O", 0.4669, 0.5158, 0.4705], ["O", 0.7456, 0.4868, 0.8777], ["O", 0.92, 0.8794, 0.8198], ["O", 0.7878, 0.6746, 0.8282], ["O", 0.1658, 0.424, 0.8723], ["O", 0.1986, 0.1579, 0.7557], ["Nb", 0.1898, 0.5707, 0.8882], ["O", 0.2505, 0.2297, 0.8727], ["O", 0.4632, 0.7818, 0.745], ["O", 0.2665, 0.7127, 0.9062], ["O", 0.2576, 0.4399, 0.6261], ["Ti", 0.5904, 0.7597, 0.934], ["O", 0.0337, 0.9951, 0.6021], ["O", 0.271, 0.3955, 0.4595], ["O", 0.4063, 0.3047, 0.5165], ["O", 0.6421, 0.1501, 0.8105], ["O", 0.844, 0.5846, 0.9401], ["Ti", 0.4826, 0.6974, 0.7928], ["O", 0.0207, 0.4852, 0.6539], ["O", 0.0818, 0.5412, 0.5784], ["O", 0.2717, 0.411, 0.8041], ["O", 0.1939, 0.8312, 0.6974], ["Nb", 0.2284, 0.7543, 0.8046], ["O", 0.9456, 0.8428, 0.6833], ["O", 0.0717, 0.5542, 0.4513], ["O", 0.3585, 0.5146, 0.8729], ["O", 0.0145, 0.6398, 0.7152], ["O", 0.2675, 0.5707, 0.7082], ["Ti", 0.2187, 0.2875, 0.6202], ["Nb", 0.5244, 0.003, 0.5176], ["Nb", 0.2628, 0.5229, 0.5793], ["O", 0.3896, 0.7957, 0.671], ["O", 0.2319, 0.8126, 0.5388], ["Nb", 0.4749, 0.1364, 0.804], ["O", 0.3627, 0.3498, 0.7327], ["O", 0.1515, 0.8753, 0.8275], ["O", 0.4332, 0.2709, 0.8249], ["Nb", 0.179, 0.0228, 0.7868], ["O", 0.3872, 0.8682, 0.4411], ["O", 0.2342, 0.1314, 0.9491], ["Ti", 0.263, 0.7648, 0.6433], ["O", 0.8423, 0.2828, 0.9057], ["O", 0.7013, 0.7807, 0.6873], ["O", 0.8098, 0.8094, 0.4642], ["O", 0.1773, 0.0842, 0.5534], ["O", 0.9757, 0.8388, 0.8959], ["O", 0.0702, 0.9452, 0.7528], ["O", 0.5521, 0.0363, 0.4662], ["O", 0.0653, 0.0726, 0.8961], ["O", 0.2375, 0.2489, 0.6748], ["O", 0.7114, 0.7399, 0.9012], ["Nb", 0.4469, 0.4758, 0.9219], ["Nb", 0.3581, 0.4467, 0.4993], ["O", 0.2222, 0.5445, 0.519], ["O", 0.6532, 0.4322, 0.9463], ["Ti", 0.2334, 0.1015, 0.9012], ["Nb", 0.3603, 0.8869, 0.7146], ["Nb", 0.7933, 0.7992, 0.7919], ["O", 0.8659, 0.6685, 0.6288], ["O", 0.4167, 0.0831, 0.8936], ["Nb", 0.3165, 0.3625, 0.8532], ["O", 0.626, 0.9107, 0.9504], ["O", 0.3211, 0.0407, 0.7006], ["Nb", 0.0142, 0.1302, 0.5752], ["Nb", 0.2952, 0.2082, 0.5438], ["O", 0.8374, 0.0579, 0.9447], ["O", 0.3189, 0.1933, 0.6011], ["O", 0.3623, 0.6087, 0.7795], ["O", 0.2953, 0.6611, 0.6043], ["Ti", 0.1043, 0.0736, 0.496], ["O", 0.5587, 0.6157, 0.8296], ["O", 0.0031, 0.7175, 0.505], ["O", 0.6424, 0.7295, 0.772], ["O", 0.3929, 0.7958, 0.8236], ["O", 0.2106, 0.871, 0.9663], ["Nb", 0.0487, 0.8122, 0.7238], ["O", 0.2281, 0.7282, 0.4665], ["O", 0.5439, 0.6039, 0.9087], ["O", 0.2216, 0.1925, 0.4945], ["O", 0.4385, 0.7516, 0.9623], ["O", 0.407, 0.9746, 0.9616], ["O", 0.9787, 0.967, 0.464], ["O", 0.7244, 0.9212, 0.7565], ["O", 0.0433, 0.9411, 0.5287], ["Nb", 0.3208, 0.8333, 0.9329], ["Nb", 0.3043, 0.1915, 0.7178], ["O", 0.5182, 0.9514, 0.71], ["Ti", 0.4036, 0.9339, 0.8572], ["O", 0.1328, 0.4348, 0.7385], ["Nb", 0.681, 0.6208, 0.8645], ["Nb", 0.9203, 0.8508, 0.4978], ["Nb", 0.7026, 0.0422, 0.8462], ["O", 0.2839, 0.8949, 0.7647], ["O", 0.7776, 0.9047, 0.622], ["Ti", 0.8233, 0.7978, 0.6546], ["O", 0.2677, 0.9411, 0.8907], ["Nb", 0.9273, 0.1506, 0.9176], ["O", 0.4208, 0.0963, 0.5389], ["O", 0.0734, 0.0684, 0.8209], ["O", 0.2821, 0.5147, 0.9375], ["O", 0.1318, 0.6663, 0.6529], ["O", 0.5246, 0.9943, 0.8326], ["O", 0.6453, 0.0668, 0.8935], ["Nb", 0.6194, 0.8426, 0.7282], ["O", 0.3247, 0.0487, 0.8182], ["Ti", 0.1257, 0.6308, 0.4889]]}, "structure_after_r2scan": {"lattice_angstrom": [[11.782, 0.0, 0.0], [0.0, 11.782, 0.0], [0.0, 0.0, 35.182]], "sites_fractional": [["Ga", 0.0133, 0.0167, 0.4155], ["In", 0.2346, 0.2368, 0.4292], ["Ga", 0.9917, 0.4758, 0.4142], ["In", 0.2743, 0.7697, 0.4078], ["Ga", 0.488, 0.9737, 0.4216], ["In", 0.7806, 0.2916, 0.411], ["Ga", 0.5282, 0.5367, 0.421], ["In", 0.7454, 0.7333, 0.4157], ["As", 0.1207, 0.3582, 0.3766], ["As", 0.3858, 0.1268, 0.3845], ["As", 0.1114, 0.8768, 0.375], ["As", 0.3927, 0.6198, 0.3742], ["As", 0.6042, 0.3759, 0.3791], ["As", 0.8807, 0.1246, 0.3761], ["As", 0.6149, 0.871, 0.3774], ["As", 0.8947, 0.6251, 0.3754], ["Ga", 0.0013, 0.2489, 0.3341], ["In", 0.2553, 0.0077, 0.3369], ["Ga", 0.9996, 0.7487, 0.3334], ["In", 0.246, 0.4938, 0.3359], ["Ga", 0.4971, 0.2453, 0.337], ["In", 0.7458, 0.997, 0.3352], ["Ga", 0.5019, 0.7504, 0.334], ["In", 0.7486, 0.5011, 0.3367], ["As", 0.1151, 0.125, 0.293], ["As", 0.385, 0.375, 0.293], ["As", 0.1151, 0.625, 0.293], ["As", 0.385, 0.875, 0.293], ["As", 0.6151, 0.125, 0.293], ["As", 0.885, 0.375, 0.293], ["As", 0.6151, 0.625, 0.293], ["As", 0.885, 0.875, 0.293], ["Ga", 0.0, 0.0, 0.2512], ["In", 0.25, 0.25, 0.2512], ["Ga", 0.0, 0.5, 0.2512], ["In", 0.25, 0.75, 0.2512], ["Ga", 0.5, 0.0, 0.2512], ["In", 0.75, 0.25, 0.2512], ["Ga", 0.5, 0.5, 0.2512], ["In", 0.75, 0.75, 0.2512], ["As", 0.1151, 0.375, 0.2093], ["As", 0.385, 0.125, 0.2093], ["As", 0.1151, 0.875, 0.2093], ["As", 0.385, 0.625, 0.2093], ["As", 0.6151, 0.375, 0.2093], ["As", 0.885, 0.125, 0.2093], ["As", 0.6151, 0.875, 0.2093], ["As", 0.885, 0.625, 0.2093], ["Ga", 0.0, 0.25, 0.1674], ["In", 0.25, 0.0, 0.1674], ["Ga", 0.0, 0.75, 0.1674], ["In", 0.25, 0.5, 0.1674], ["Ga", 0.5, 0.25, 0.1674], ["In", 0.75, 0.0, 0.1674], ["Ga", 0.5, 0.75, 0.1674], ["In", 0.75, 0.5, 0.1674], ["As", 0.1151, 0.125, 0.1256], ["As", 0.385, 0.375, 0.1256], ["As", 0.1151, 0.625, 0.1256], ["As", 0.385, 0.875, 0.1256], ["As", 0.6151, 0.125, 0.1256], ["As", 0.885, 0.375, 0.1256], ["As", 0.6151, 0.625, 0.1256], ["As", 0.885, 0.875, 0.1256], ["Ga", 0.9919, 0.0119, 0.0836], ["In", 0.2428, 0.2536, 0.0819], ["Ga", 0.0026, 0.4972, 0.084], ["In", 0.2472, 0.7537, 0.084], ["Ga", 0.4974, 0.0061, 0.0836], ["In", 0.7495, 0.2488, 0.0814], ["Ga", 0.5049, 0.493, 0.084], ["In", 0.7438, 0.7554, 0.0858], ["As", 0.1012, 0.3733, 0.035], ["As", 0.3881, 0.1358, 0.0409], ["As", 0.1246, 0.9011, 0.045], ["As", 0.377, 0.61, 0.0445], ["As", 0.629, 0.3886, 0.0381], ["As", 0.8655, 0.1126, 0.0357], ["As", 0.6149, 0.8796, 0.0416], ["As", 0.8845, 0.6278, 0.048], ["Ga", 0.9447, 0.273, 0.9958], ["In", 0.2595, 0.0139, 0.9953], ["Ga", 0.0033, 0.7652, 0.0152], ["In", 0.2706, 0.4705, 0.9976], ["Ga", 0.5077, 0.2616, 0.9989], ["In", 0.7704, 0.9331, 0.9883], ["Ga", 0.513, 0.7243, 0.0103], ["In", 0.7613, 0.5336, 0.9952], ["Ti", 0.7579, 0.3617, 0.9231], ["O", 0.4742, 0.8356, 0.8983], ["O", 0.0541, 0.5848, 0.9082], ["O", 0.1024, 0.1209, 0.4396], ["O", 0.8718, 0.0748, 0.5803], ["Ti", 0.7836, 0.9517, 0.5773], ["O", 0.725, 0.8776, 0.8306], ["O", 0.1371, 0.6923, 0.7675], ["Nb", 0.0221, 0.5819, 0.6178], ["O", 0.8365, 0.3733, 0.97], ["Nb", 0.2838, 0.4419, 0.7538], ["O", 0.9086, 0.7454, 0.7584], ["Nb", 0.0171, 0.9171, 0.8565], ["O", 0.5556, 0.145, 0.9649], ["O", 0.4088, 0.4831, 0.553], ["O", 0.4289, 0.3035, 0.8985], ["O", 0.4585, 0.1234, 0.7523], ["O", 0.1906, 0.6114, 0.8412], ["O", 0.6587, 0.5987, 0.433], ["O", 0.8861, 0.3926, 0.4381], ["Nb", 0.132, 0.8541, 0.5742], ["O", 0.4563, 0.8551, 0.5154], ["Nb", 0.1109, 0.508, 0.6958], ["Nb", 0.5276, 0.0211, 0.9343], ["O", 0.0465, 0.7368, 0.5925], ["O", 0.8339, 0.8571, 0.5411], ["O", 0.9028, 0.8168, 0.9766], ["O", 0.2252, 0.9519, 0.4835], ["O", 0.0068, 0.1511, 0.5203], ["O", 0.0853, 0.2226, 0.6041], ["O", 0.6355, 0.6662, 0.9797], ["O", 0.9981, 0.2109, 0.9509], ["O", 0.0679, 0.6689, 0.9779], ["O", 0.6498, 0.9894, 0.5546], ["O", 0.2459, 0.8515, 0.615], ["Ti", 0.3101, 0.8369, 0.4924], ["O", 0.4196, 0.3768, 0.9761], ["O", 0.876, 0.0292, 0.8625], ["Nb", 0.9679, 0.6968, 0.9383], ["O", 0.2402, 0.3403, 0.5467], ["O", 0.4641, 0.5113, 0.4676], ["O", 0.7532, 0.4667, 0.8836], ["O", 0.9311, 0.8471, 0.8217], ["O", 0.7886, 0.6482, 0.8292], ["O", 0.1715, 0.3952, 0.8757], ["O", 0.2102, 0.1267, 0.7562], ["Nb", 0.1986, 0.5433, 0.8924], ["O", 0.2464, 0.1938, 0.8671], ["O", 0.4693, 0.7421, 0.7436], ["O", 0.2675, 0.6934, 0.9063], ["O", 0.2596, 0.4071, 0.6207], ["Ti", 0.5834, 0.7312, 0.9334], ["O", 0.0739, 0.9821, 0.6034], ["O", 0.2683, 0.3879, 0.4576], ["O", 0.4224, 0.2909, 0.5081], ["O", 0.6518, 0.1328, 0.8122], ["O", 0.8452, 0.6063, 0.9451], ["Ti", 0.4866, 0.6715, 0.7942], ["O", 0.0273, 0.4521, 0.6537], ["O", 0.0845, 0.5161, 0.5768], ["O", 0.273, 0.3882, 0.8056], ["O", 0.197, 0.7966, 0.6984], ["Nb", 0.2361, 0.7157, 0.8055], ["O", 0.9512, 0.814, 0.684], ["O", 0.078, 0.5494, 0.45], ["O", 0.3671, 0.4849, 0.874], ["O", 0.0175, 0.6117, 0.7148], ["O", 0.268, 0.5416, 0.7093], ["Ti", 0.2287, 0.2568, 0.6239], ["Nb", 0.5362, 0.9878, 0.5168], ["Nb", 0.2722, 0.4993, 0.575], ["O", 0.3934, 0.7601, 0.6712], ["O", 0.2332, 0.7931, 0.5371], ["Nb", 0.4864, 0.1139, 0.804], ["O", 0.3631, 0.323, 0.7346], ["O", 0.1632, 0.8484, 0.8274], ["O", 0.437, 0.2447, 0.8245], ["Nb", 0.1897, 0.9897, 0.7875], ["O", 0.3896, 0.8652, 0.4397], ["O", 0.2367, 0.1202, 0.9481], ["Ti", 0.2673, 0.7301, 0.643], ["O", 0.8137, 0.2339, 0.9013], ["O", 0.7066, 0.7422, 0.6873], ["O", 0.821, 0.8047, 0.4631], ["O", 0.1899, 0.0813, 0.5472], ["O", 0.9959, 0.8151, 0.897], ["O", 0.0785, 0.9185, 0.7529], ["O", 0.5651, 0.0204, 0.4657], ["O", 0.0692, 0.0459, 0.8966], ["O", 0.2566, 0.2149, 0.6757], ["O", 0.6925, 0.7294, 0.8957], ["Nb", 0.4523, 0.4372, 0.9232], ["Nb", 0.3611, 0.4326, 0.4963], ["O", 0.233, 0.5413, 0.5179], ["O", 0.6122, 0.3753, 0.9365], ["Ti", 0.236, 0.0784, 0.9011], ["Nb", 0.3635, 0.8489, 0.7151], ["Nb", 0.7984, 0.7744, 0.7935], ["O", 0.8711, 0.6365, 0.6299], ["O", 0.4238, 0.0561, 0.8929], ["Nb", 0.3146, 0.334, 0.8546], ["O", 0.6263, 0.8898, 0.9505], ["O", 0.3284, 0.0054, 0.702], ["Nb", 0.0325, 0.1061, 0.5722], ["Nb", 0.3077, 0.2003, 0.5371], ["O", 0.8475, 0.0286, 0.9447], ["O", 0.3273, 0.1891, 0.5951], ["O", 0.3565, 0.5894, 0.7819], ["O", 0.302, 0.6315, 0.6036], ["Ti", 0.113, 0.0672, 0.4932], ["O", 0.5625, 0.5852, 0.8306], ["O", 0.015, 0.7135, 0.504], ["O", 0.6462, 0.7048, 0.7745], ["O", 0.402, 0.771, 0.8234], ["O", 0.2059, 0.8621, 0.9637], ["Nb", 0.0508, 0.7843, 0.7251], ["O", 0.239, 0.7163, 0.4638], ["O", 0.5462, 0.5781, 0.9106], ["O", 0.2383, 0.1749, 0.4877], ["O", 0.436, 0.7332, 0.9627], ["O", 0.4061, 0.9563, 0.9616], ["O", 0.9882, 0.9623, 0.465], ["O", 0.7315, 0.8888, 0.7547], ["O", 0.0436, 0.9344, 0.5335], ["Nb", 0.3189, 0.815, 0.9331], ["Nb", 0.3198, 0.1559, 0.7199], ["O", 0.523, 0.915, 0.7109], ["Ti", 0.4116, 0.918, 0.8586], ["O", 0.134, 0.4053, 0.7392], ["Nb", 0.6817, 0.5976, 0.8658], ["Nb", 0.9286, 0.8438, 0.4978], ["Nb", 0.7126, 0.0242, 0.8474], ["O", 0.2903, 0.8591, 0.7649], ["O", 0.7851, 0.8721, 0.6225], ["Ti", 0.8287, 0.7648, 0.6552], ["O", 0.269, 0.9206, 0.8894], ["Nb", 0.9273, 0.1203, 0.9152], ["O", 0.435, 0.0871, 0.5352], ["O", 0.0857, 0.0413, 0.8211], ["O", 0.289, 0.4962, 0.9391], ["O", 0.1373, 0.6308, 0.6528], ["O", 0.5357, 0.9739, 0.8333], ["O", 0.6517, 0.0416, 0.8942], ["Nb", 0.6252, 0.8069, 0.728], ["O", 0.3381, 0.0215, 0.8159], ["Ti", 0.1351, 0.6237, 0.4875]]}, "definitions": "The barrier for holes is the channel's valence edge less the insulator's, and that for electrons is the insulator's conduction edge less the channel's. By our own rule, the glass's valence edge passes over one filled level for every 20 anions, which in oxides usually puts it 0.2 to 0.7 eV under the highest, and with nitrogen can put it further. Its conduction edge passes over up to as many empty levels that are spread over fewer than ten atoms.", "run_times": ["r²SCAN and HSE06 on the channel's crystal in our DFT code (8 atoms): 279 s on 16 vCPUs (AMD EPYC).", "melt, quench and vibrations of the glass with PET-MAD, 6 runs (104 atoms): 1,770 to 3,631 s each on 4 vCPUs (AMD EPYC).", "r²SCAN relaxation of the glass in our DFT code, 6 runs (104 atoms): 393 to 1,127 s each on 16 vCPUs (AMD EPYC, Intel Xeon).", "levels of the glass in our DFT code, once with HSE06 and twice with dielectric-dependent PBE0, 6 runs (104 atoms): 400 to 1,163 s each on 16 vCPUs (AMD EPYC, Intel Xeon).", "melt and quench of the insulator on the channel with PET-MAD, 10 runs (234 atoms): 560 to 1,214 s each on 16 vCPUs (AMD EPYC, Intel Xeon).", "r²SCAN relaxation of the stack in our DFT code, 10 runs (234 atoms): 339 to 1,040 s each on 16 vCPUs (AMD EPYC, Intel Xeon)."]}